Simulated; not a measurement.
{"formula": "Sr2Pd4Ge3Bi", "space_group": "P-4m2", "property": "electric field gradients and quadrupole couplings", "method": {"name": "r²SCAN", "program": "our DFT code", "known_error": "In our tests on 74 crystals, 83 quadrupole couplings of various elements lay typically 10% from the measured ones, and within 25% four times in five, though small ones can be far off."}, "notes": ["The gradients are for atoms at rest. Vzz is the tensor's principal value of largest size. A coupling is the size of eQVzz/h, for the isotope's tabulated quadrupole moment Q (Stone, IAEA, INDC(NDS)-0833, 2021, and for Bi arXiv:2503.19488). A site's number counts its element's sites in the structure's order. The gradients are calculated with harder PAW data than usual, which can change the gradients at elements other than Bi by about a tenth.", "Spin–orbit coupling is left out, which can move the gradients at and beside Bi. In our tests it moved some heavy elements' by next to nothing, and Bi's in Bi₂Se₃ by over half."], "caution": "Some of these results are doubtful; see the notes after them.", "values": {"sites": {"Sr": {"Vzz_1e21_V_per_m2": 1.4, "asymmetry": 0.57, "isotope": "87Sr", "quadrupole_coupling_size_MHz": 10.3, "highest_NQR_line_MHz": 1.68}, "Pd1": {"Vzz_1e21_V_per_m2": 6.17, "asymmetry": 0.0, "isotope": "105Pd", "quadrupole_coupling_size_MHz": 98.5, "highest_NQR_line_MHz": 29.6}, "Pd2": {"Vzz_1e21_V_per_m2": 6.61, "asymmetry": 0.0, "isotope": "105Pd", "quadrupole_coupling_size_MHz": 105, "highest_NQR_line_MHz": 31.6}, "Pd3": {"Vzz_1e21_V_per_m2": -3.93, "asymmetry": 0.34, "isotope": "105Pd", "quadrupole_coupling_size_MHz": 62.7, "highest_NQR_line_MHz": 18.4}, "Ge1": {"Vzz_1e21_V_per_m2": -10.5, "asymmetry": 0.0, "isotope": "73Ge", "quadrupole_coupling_size_MHz": 49.9, "highest_NQR_line_MHz": 8.31}, "Ge2": {"Vzz_1e21_V_per_m2": -2.92, "asymmetry": 0.08, "isotope": "73Ge", "quadrupole_coupling_size_MHz": 13.8, "highest_NQR_line_MHz": 2.31}, "Bi": {"Vzz_1e21_V_per_m2": -48.3, "asymmetry": 0.0, "Vzz_axis": "along c", "isotope": "209Bi", "quadrupole_coupling_size_MHz": 493, "highest_NQR_line_MHz": 82.1}}}, "structure": {"cell": {"a": 4.493, "c": 10.493}, "sites": [["Sr", "2g", 0, 0.5, 0.2399], ["Pd", "1a", 0, 0, 0], ["Pd", "1b", 0.5, 0.5, 0], ["Pd", "2g", 0, 0.5, 0.651], ["Ge", "1c", 0.5, 0.5, 0.5], ["Ge", "2g", 0, 0.5, 0.8879], ["Bi", "1d", 0, 0, 0.5]], "relaxed_in": "r²SCAN", "starting_structure": "a calculated one from the Alexandria database"}, "ground_state": {"method": "r²SCAN", "program": "our DFT code", "energy_above_hull_meV_per_atom": 60, "magnetic_order": "none"}, "notes_on_the_results": {"notes": ["By Löwdin's projections, Bi's p orbital along the axis of Vzz holds 1.24 electrons, and the two across it 1.00 each on average. These counts move charge from anions to cations, so they compare only between sites with like neighbours, and to about 0.03 electron. In our tests such counts followed large changes of a gradient, but not always those of about 10%.", "The gradient at Pd1, Pd2 and Pd3 is what is left of large parts that cancel. In our repeats of gradients over 0.3 × 10²¹ V/m² that passed our other checks, our DFT code's and VASP's sizes differed by over a quarter at 3 of 36 sites of Pd and 12 of 55 of Pt.", "At Sr, Pd1, Pd2, Pd3, Ge1 and Ge2, a coarser mesh of k-points may change the gradient by up to a quarter, or by 0.04 × 10²¹ V/m² where it is small."]}, "run_times": {"this_property": ["Our DFT code, r²SCAN single point with electric field gradients (10 atoms, 1,960 k-points, 800 eV cutoff): 1.8 min on 16 vCPUs (AMD EPYC).", "Our DFT code, r²SCAN single point with electric field gradients (10 atoms, 864 k-points, 800 eV cutoff): 2.7 min on 4 vCPUs (AMD EPYC).", "Our DFT code, r²SCAN single point (10 atoms, 432 k-points): 47 s on 4 vCPUs (AMD EPYC).", "Together these used 42 vCPU-minutes."]}}